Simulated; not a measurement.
{"formula": "As4S4", "space_group": "C2/c", "property": "lattice thermal conductivity", "of": {"temperature_K": 300}, "method": {"name": "the phonons' Boltzmann equation with three-phonon, four-phonon and isotope scattering, and wave-like tunnelling between branches, on forces from r²SCAN+rVV10", "program": "The DFT code, phono3py 4.13 and FourPhonon 1.3, with our own scripts for the force constants", "known_error": "Our test against measurement left out runs that failed such a check."}, "notes": ["An element's sites are numbered in the order in which the structure lists them.", "Wavevectors q are in the reciprocal axes of the conventional cell."], "caution": "Some of these results are doubtful; see the notes after them.", "values": {"conductivity_W_per_m_K": null}, "structure": {"cell": {"a": 9.956, "b": 9.287, "c": 8.893, "beta": 102.72}, "sites": [["As", "8f", 0.0027, 0.2048, 0.4462], ["As", "8f", 0.1622, 0.4038, 0.3735], ["S", "4e", 0, 0.0528, 0.25], ["S", "4e", 0, 0.5564, 0.25], ["S", "8f", 0.2015, 0.3047, 0.1587]], "relaxed_in": "r²SCAN+rVV10", "starting_structure": "a measured one from the Crystallography Open Database"}, "ground_state": {"method": "r²SCAN+rVV10", "program": "dft", "energy_above_hull_meV_per_atom": 0, "magnetic_order": "none"}, "notes_on_the_results": {"notes": ["The conductivity isn't settled, since much of the heat would pass by tunnelling between modes, which this method overestimates in a crystal of weakly bound layers, chains or molecules.", "The solution itself came to 0.34 W/(m K), as a mean over directions. That and the figures below may be far off, and count as no values. The force constants were fitted to the forces in 86 randomly displaced supercells, with Born charges found by perturbation theory with r²SCAN.", "By direction, the solution came to 0.31 W/(m K) along a, 0.31 along b and 0.41 along c, and its principal values are 0.30, 0.31 and 0.41. The lowest lies 7° from the normal to b and c. The lowest isn't settled, since much of it is tunnelling between modes, which this method overestimates across weakly bound layers or chains. The middle principal value, 0.31, may be too high, since 36% of it is tunnelling between modes, which this method overestimates across weakly bound chains or molecules.", "The heat capacity is 1.49 MJ/(m³ K). In displacements as large as classical thermal motion's, the cubic forces are 14% of the harmonic ones. The strongest bonds set that figure, which says little of a loosely held atom. Over all the modes, most of which carry little heat, the phonons' widths are on average 3.7% of their frequencies, and would be 1.9% without four-phonon scattering. Four-phonon collisions make 32% of the scattering of those that carry the heat.", "Half of the heat is carried by phonons below 29 cm⁻¹, and nine tenths below 145, in a spectrum that reaches 380 and whose widest gap runs from 231 to 317. Half is carried by free paths of over 2.8 nm, in modes that hold 2.4% of the heat capacity. Half is carried by phonons that are faster than 1.2 km/s, and half by those that live longer than 2.8 ps. These medians follow whichever modes still carry the heat, so more scattering can raise them.", "By frequency, in steps of 25 cm⁻¹ from zero, the shares of the heat are 39, 40, 8, 0, 1, 3, 1, 1 and 5%, with 1% above 225. By branch, counted from the lowest at each wavevector, the first 6 carry 19, 14, 14, 20, 4 and 3%, and the other 42 together 26%.", "These are the 8 modes with the largest shares of the heat on this mesh of 490 wavevectors, each with its number of equivalent wavevectors, its frequency, speed and lifetime, and their joint share: branch 4 at q = (1/5, 0, 0), ×2, 18 cm⁻¹, 2.6 km/s, 12 ps, 3.1%; branch 4 at q = (0, 1/7, 1/7), ×4, 22 cm⁻¹, 2.7 km/s, 7.0 ps, 2.8%; branch 1 at q = (0, 0, 1/7), ×2, 10 cm⁻¹, 2.1 km/s, 13 ps, 1.9%; branch 4 at q = (1/5, 0, −1/7), ×2, 20 cm⁻¹, 2.4 km/s, 7.8 ps, 1.6%; branch 4 at q = (1/5, 1/7, −1/7), ×4, 25 cm⁻¹, 2.5 km/s, 3.6 ps, 1.3%; branch 2 at q = (1/5, 0, −1/7), ×2, 11 cm⁻¹, 1.8 km/s, 8.3 ps, 1.0%; branch 1 at q = (0, 1/7, 2/7), ×4, 14 cm⁻¹, 2.2 km/s, 4.8 ps, 1.0%; branch 1 at q = (1/5, 1/7, 0), ×4, 11 cm⁻¹, 1.4 km/s, 7.8 ps, 1.0%. The modes nearest Γ also stand for the longer waves that the mesh misses, so their shares, and those of the lowest frequencies, depend on the mesh. The four-phonon rates are sampled at random, so the lifetime and share of a mode that is scattered mostly that way can be far off.", "It would be 51% higher without four-phonon scattering, the same with one isotope of each element, and 1% lower by relaxation times, which treat every collision as resisting the flow. Tunnelling between modes gives 32% of it, or 0.11 W/(m K), which is left out of the shares of the heat above. Our own correction for the longest sound waves, which phono3py's mesh samples poorly, gives 6% of the conductivity. In grains of 100 nm, whose walls scatter every phonon, it is 0.33 W/(m K), or 97% as much. That includes 0.11 W/(m K) of tunnelling, which was calculated again with the walls' scattering added to the modes' widths. Of the heat in those grains, tunnelling aside, half is carried below 30 cm⁻¹ and nine tenths below 146, and the lowest three branches carry 47%. Tunnelling isn't calculated again for the mean values without four-phonon scattering and with one isotope of each element, but is held at 0.11 W/(m K).", "By the fitted force constants, the lowest optical mode at Γ is 11 cm⁻¹, with 57% of its kinetic energy on S (28% on S3 and 17% on S2) and 43% on As (26% on As1 and 16% on As2); and the lowest mode of the waves that double the cell, at the zone-boundary point q = (1, 0, 0), is 15 cm⁻¹, with 63% of its kinetic energy on As (32% on As1 and 31% on As2) and 37% on S (19% on S2 and 12% on S3). Under 40 cm⁻¹ the fit can be off by tens of cm⁻¹, and can hide a weak instability. A mode can be low because its atoms are heavy, so these shares needn't show which atom is held most loosely.", "In its harmonic spectrum, by frozen waves, a mode at Γ or on the zone's boundary is too soft, beside the calculation's noise, to be sure of its frequency or that it's real.", "The remaining notes are on the crystal's structure and ground state.", "In our tests on crystals of molecules, so narrow a gap in r²SCAN+rVV10 was typically 25 to 40% narrower than HSE06's, which may itself be too narrow."]}, "run_times": {"this_property": ["Drawing of randomly displaced supercells: 2 s on 4 vCPUs (AMD EPYC).", "r²SCAN+rVV10 single point, 90 runs: from 7 s (48 atoms, 2×2×2 k-mesh) to 76 s (80 atoms, 12 k-points) on 16 vCPUs, summing to 30 min.", "r²SCAN DFPT permittivity and Born charges with their ground state (16 atoms, 45 k-points, further k-points of its own for the field's response): 57 s on 4 vCPUs (AMD EPYC 9R45).", "phono3py and FourPhonon, phonon Boltzmann transport with three-phonon scattering and randomly sampled four-phonon processes, after a fit of force constants to given forces (16 atoms, 490 three-phonon q-points): 6.8 min on 16 vCPUs (AMD EPYC).", "Together these used 9.8 vCPU-hours."]}}